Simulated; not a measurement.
{"formula": "Na2H2P2O7", "space_group": "Fddd", "property": "band gap under pressure", "method": {"name": "r²SCAN, from cells of slightly less and more volume with the shape and atoms relaxed, at 0 K", "program": "dft", "known_error": "In our tests of r²SCAN on nine mostly stiff crystals without moments, the gap's dE/d ln V was on average 1.0 eV from the measured one and its dE/dP 7 meV per GPa, though a soft crystal's error per GPa can be many times that."}, "notes": ["The remaining notes are on the crystal's structure and ground state.", "The gap in r²SCAN is typically 20 to 30% too narrow, by our tests."], "caution": "Some of these results are doubtful; see the notes after them.", "values": {"gap_slope_with_pressure_meV_per_GPa": 61.1, "gap_slope_with_log_volume_eV": -3.54, "least_direct_gap_slope_with_log_volume_eV": -3.82, "hydrostatic_bulk_modulus_GPa": 57.9}, "structure": {"origin_choice": 2, "cell": {"a": 6.839, "b": 12.273, "c": 27.235}, "sites": [["Na", "32h", 0.0253, 0.2668, 0.4235], ["H", "16f", 0.125, 0.4465, 0.125], ["H", "16g", 0.125, 0.125, 0.5084], ["P", "32h", 0.0328, 0.018, 0.302], ["O", "16g", 0.125, 0.125, 0.2776], ["O", "32h", 0.0288, 0.0442, 0.7439], ["O", "32h", 0.0674, 0.2867, 0.3339], ["O", "32h", 0.101, 0.3047, 0.6685]], "relaxed_in": "r²SCAN", "starting_structure": "a measured one from the Crystallography Open Database"}, "ground_state": {"method": "r²SCAN", "program": "dft", "energy_above_hull_meV_per_atom": 0, "band_gap_eV": 6.03, "magnetic_order": "none"}, "notes_on_the_results": {"notes": ["With 2% less and more volume (steps of 0.02 in ln V), and the shape and atoms relaxed, the pressure changes by +1.23 and −1.08 GPa, which is a bulk modulus of 57.9 GPa. Each 1% of volume changes a by 0.36%, b by 0.17% and c by 0.47%.", "The r²SCAN gap changes by +69 meV when squeezed and by −73 meV when stretched, so dE/d ln V is −3.54 eV and dE/dP is 61.1 meV per GPa.", "The least direct gap changes by +75 meV when squeezed and by −78 meV when stretched, so its dE/d ln V is −3.82 eV and its dE/dP is 66.0 meV per GPa.", "A small strain leads to a lower energy, so the structure may be unstable, and these results are for it with its symmetry kept."]}, "run_times": {"this_property": ["r²SCAN relaxation in a fixed cell, 6 runs (52 atoms, 80 k-points): from 25 s (2 steps) to 51 s (6 steps) on 16 vCPUs (AMD EPYC), summing to 3.8 min.", "r²SCAN single point with band energies, 3 runs (52 atoms, bands at 24 k-points): from 15 s (20 k-points) to 15 s (15 k-points) on 16 vCPUs (AMD EPYC), summing to 45 s.", "Together these used 73 vCPU-minutes."]}}